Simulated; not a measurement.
{"material": "amorphous Zr₀.₆La₀.₄O₁.₈ on Si", "family": "amorphous insulators on silicon, germanium and other cubic channels", "design": {"channel": "Si", "host": "Zr", "guest": "La", "share": 0.4, "nitrogen": 0}, "what": "one cell of amorphous Zr₀.₆La₀.₄O₁.₈", "formula": "La14Zr21O63", "method": "Quenched from the melt with the learned potential PET-MAD, which also gave the vibrations, and relaxed with its cell in r²SCAN (our DFT code). The gap with vibrations is from one snapshot, so its difference from the gap at rest is noisy. A gap is at Γ. It passes over one filled level for every 20 anions, and up to as many empty ones that are spread over fewer than ten atoms. The optical permittivity is from r²SCAN in VASP.", "check_against_measurements": {"summary": "This method failed its check, against internal photoemission from one group on 12 channels and photoemission from seven groups on silicon. Between channels, a change in the insulator's conduction edge over the channel's valence edge was 0.68 eV off (root mean square), where 0.5 was allowed and predicting no change gives 0.70. A change of insulator was 0.69 eV off for electrons, against 0.64, and 0.87 for holes, against 0.92. Without silica, both were about twice as far off as predicting no change. Against internal photoemission, the conduction edges of insulators other than silica lay 0.5 eV too low on silicon, on average, and 0.5 eV too high on germanium. Barriers for holes were 0.7 eV too high on average, and Al₂O₃'s and HfO₂'s on silicon 0.9 to 2.3 eV too high. Nine of the alloy channels weren't compared, SiGe among them. The channel's gap, which the barrier for electrons subtracts, is unchecked, as are the density, the permittivity and the bonds.", "properties": {}}, "caveats": ["By our own rule, a cell is partly crystallised if its cations' strongest Bragg peak is over half a perfect crystal's. Glassy ones have 0.15 to 0.4 of it, and some lie between.", "The hybrid's gaps of these glasses can miss those of real films by about 2 eV either way. Silica's is 9.9 eV against a measured 8.9 (Afanas'ev and Stesmans, 2000)."], "quench_ps": 14.1, "partly_crystallised": false, "density_g_cm3": 5.892, "optical_permittivity_zz": 4.517, "gap_ev": {"r2scan": 4.251, "hse06": 5.342, "dielectric_dependent_pbe0": 5.836, "dielectric_dependent_pbe0_with_vibrations": 5.59}, "cations": {"La": {"anions_around": 7.714, "median_bond_angstrom": 2.514}, "Zr": {"anions_around": 6.238, "median_bond_angstrom": 2.123}}, "largest_force_left_ev_angstrom": 0.031, "structure_from_learned_potential": {"lattice_angstrom": [[11.135, 0.0, 0.0], [0.0, 11.135, 0.0], [0.0, 0.0, 11.135]], "sites_fractional": [["O", 0.0227, 0.6329, 0.2312], ["La", 0.2363, 0.6138, 0.1449], ["La", 0.1783, 0.1122, 0.2528], ["O", 0.4281, 0.7944, 0.6033], ["Zr", 0.7077, 0.9005, 0.371], ["Zr", 0.3455, 0.3895, 0.3663], ["O", 0.2281, 0.7271, 0.9567], ["O", 0.3488, 0.4709, 0.0226], ["Zr", 0.5191, 0.4211, 0.6332], ["O", 0.3758, 0.393, 0.7788], ["O", 0.8409, 0.5346, 0.9812], ["O", 0.1662, 0.5606, 0.759], ["O", 0.2035, 0.1981, 0.7224], ["O", 0.0548, 0.0253, 0.6877], ["Zr", 0.6685, 0.3847, 0.3096], ["Zr", 0.5194, 0.3923, 0.9424], ["O", 0.1148, 0.443, 0.1057], ["O", 0.7903, 0.2996, 0.4275], ["O", 0.3507, 0.0395, 0.5872], ["La", 0.7253, 0.5942, 0.806], ["O", 0.8532, 0.4648, 0.215], ["Zr", 0.1013, 0.101, 0.8671], ["O", 0.512, 0.276, 0.3381], ["O", 0.4247, 0.8429, 0.8775], ["O", 0.5451, 0.5756, 0.9453], ["O", 0.842, 0.2542, 0.7126], ["O", 0.916, 0.1266, 0.9287], ["O", 0.6577, 0.788, 0.8427], ["O", 0.6918, 0.7787, 0.5176], ["Zr", 0.0279, 0.4401, 0.2734], ["O", 0.9026, 0.7625, 0.7201], ["Zr", 0.1454, 0.1438, 0.5566], ["O", 0.2709, 0.2284, 0.4463], ["Zr", 0.2458, 0.3192, 0.0455], ["O", 0.9947, 0.7478, 0.4965], ["O", 0.4396, 0.9628, 0.0839], ["O", 0.9814, 0.0258, 0.2346], ["Zr", 0.1908, 0.3833, 0.7596], ["La", 0.0352, 0.835, 0.3165], ["O", 0.5487, 0.8188, 0.3164], ["O", 0.4222, 0.5355, 0.2762], ["Zr", 0.2757, 0.8747, 0.5491], ["La", 0.8796, 0.9583, 0.061], ["O", 0.8326, 0.5018, 0.6368], ["Zr", 0.9029, 0.3465, 0.5721], ["Zr", 0.7598, 0.1382, 0.8157], ["O", 0.3827, 0.0382, 0.316], ["La", 0.137, 0.585, 0.539], ["O", 0.2693, 0.023, 0.8548], ["O", 0.4259, 0.7316, 0.1169], ["Zr", 0.8682, 0.1496, 0.3281], ["Zr", 0.3908, 0.8726, 0.2465], ["O", 0.6681, 0.5742, 0.2805], ["O", 0.1792, 0.1374, 0.0449], ["O", 0.6153, 0.3946, 0.7864], ["O", 0.9942, 0.2616, 0.2384], ["Zr", 0.4608, 0.1301, 0.459], ["La", 0.0393, 0.7218, 0.8622], ["O", 0.1935, 0.4899, 0.3471], ["Zr", 0.2741, 0.9021, 0.9857], ["O", 0.4864, 0.2466, 0.5946], ["O", 0.6748, 0.7193, 0.0904], ["Zr", 0.5451, 0.5893, 0.1392], ["O", 0.7517, 0.2468, 0.2071], ["La", 0.5805, 0.1423, 0.1187], ["O", 0.0875, 0.3713, 0.6135], ["Zr", 0.9326, 0.9084, 0.6171], ["La", 0.4997, 0.6579, 0.4557], ["O", 0.4183, 0.2417, 0.9836], ["La", 0.8161, 0.622, 0.465], ["La", 0.3696, 0.664, 0.7888], ["La", 0.6041, 0.8984, 0.6748], ["O", 0.1906, 0.775, 0.6646], ["O", 0.686, 0.2456, 0.9596], ["O", 0.3588, 0.4847, 0.5317], ["O", 0.9296, 0.7612, 0.0415], ["La", 0.8695, 0.3328, 0.0404], ["O", 0.6776, 0.9876, 0.0019], ["O", 0.1465, 0.9855, 0.4557], ["Zr", 0.5719, 0.8393, 0.991], ["O", 0.1134, 0.3104, 0.9024], ["O", 0.2176, 0.8824, 0.1705], ["O", 0.8267, 0.777, 0.2865], ["O", 0.5413, 0.5997, 0.6753], ["La", 0.4082, 0.1535, 0.7769], ["O", 0.8034, 0.9886, 0.7122], ["O", 0.0777, 0.9308, 0.9386], ["O", 0.6116, 0.4627, 0.4776], ["O", 0.5946, 0.0813, 0.7735], ["O", 0.2949, 0.7747, 0.3901], ["O", 0.9934, 0.1925, 0.4754], ["O", 0.9721, 0.4813, 0.4435], ["Zr", 0.841, 0.6412, 0.1431], ["O", 0.5874, 0.4071, 0.1211], ["O", 0.2816, 0.2941, 0.2172], ["O", 0.5987, 0.0193, 0.4756], ["O", 0.8641, 0.9735, 0.4523], ["O", 0.7369, 0.028, 0.2458]]}, "structure_after_r2scan": {"lattice_angstrom": [[10.905, -0.107, 0.339], [-0.107, 11.237, -0.103], [0.339, -0.103, 11.209]], "sites_fractional": [["O", 0.0217, 0.6284, 0.2385], ["La", 0.2372, 0.6144, 0.1487], ["La", 0.1835, 0.1161, 0.2501], ["O", 0.3995, 0.7887, 0.6137], ["Zr", 0.708, 0.8983, 0.3801], ["Zr", 0.3484, 0.389, 0.362], ["O", 0.2268, 0.7294, 0.9655], ["O", 0.3469, 0.4787, 0.0065], ["Zr", 0.5237, 0.4284, 0.6274], ["O", 0.3626, 0.4001, 0.7578], ["O", 0.8596, 0.54, 0.9792], ["O", 0.17, 0.5694, 0.7581], ["O", 0.2003, 0.2057, 0.7196], ["O", 0.0509, 0.0336, 0.689], ["Zr", 0.6752, 0.3891, 0.3004], ["Zr", 0.5471, 0.3812, 0.9526], ["O", 0.1141, 0.4437, 0.1071], ["O", 0.7808, 0.2955, 0.4259], ["O", 0.3413, 0.0474, 0.5811], ["La", 0.7369, 0.5965, 0.806], ["O", 0.8561, 0.4593, 0.2139], ["Zr", 0.1056, 0.0994, 0.8623], ["O", 0.5154, 0.2767, 0.3295], ["O", 0.4303, 0.8368, 0.881], ["O", 0.5636, 0.5663, 0.953], ["O", 0.8406, 0.2397, 0.7144], ["O", 0.9206, 0.1233, 0.9333], ["O", 0.6592, 0.7846, 0.8408], ["O", 0.6705, 0.771, 0.516], ["Zr", 0.0275, 0.4377, 0.2784], ["O", 0.8943, 0.7379, 0.723], ["Zr", 0.1377, 0.1449, 0.5568], ["O", 0.2717, 0.2298, 0.4406], ["Zr", 0.2457, 0.3219, 0.0403], ["O", 0.9874, 0.7343, 0.4922], ["O", 0.4445, 0.9642, 0.0804], ["O", 0.9837, 0.0273, 0.2385], ["Zr", 0.178, 0.388, 0.7572], ["La", 0.0334, 0.8378, 0.3195], ["O", 0.5461, 0.8185, 0.3138], ["O", 0.4225, 0.5425, 0.2712], ["Zr", 0.2628, 0.882, 0.5563], ["La", 0.8848, 0.956, 0.0695], ["O", 0.799, 0.4859, 0.6302], ["Zr", 0.8877, 0.3383, 0.5726], ["Zr", 0.7631, 0.1181, 0.8219], ["O", 0.3989, 0.0457, 0.3027], ["La", 0.1286, 0.5854, 0.5403], ["O", 0.2814, 0.0258, 0.8473], ["O", 0.4345, 0.7343, 0.1135], ["Zr", 0.8662, 0.1566, 0.3227], ["Zr", 0.3916, 0.8756, 0.2466], ["O", 0.68, 0.582, 0.2703], ["O", 0.1849, 0.1411, 0.0399], ["O", 0.6036, 0.3842, 0.7805], ["O", 0.0007, 0.2612, 0.2349], ["Zr", 0.4637, 0.1317, 0.4554], ["La", 0.0435, 0.7244, 0.8645], ["O", 0.1927, 0.4899, 0.3487], ["Zr", 0.2795, 0.9082, 0.9813], ["O", 0.4976, 0.2524, 0.5826], ["O", 0.6877, 0.7291, 0.0843], ["Zr", 0.5563, 0.597, 0.1414], ["O", 0.7593, 0.2446, 0.1997], ["La", 0.5804, 0.1403, 0.1268], ["O", 0.0712, 0.3776, 0.6198], ["Zr", 0.9437, 0.8873, 0.6239], ["La", 0.4834, 0.6634, 0.4574], ["O", 0.4221, 0.248, 0.9772], ["La", 0.8063, 0.6186, 0.4652], ["La", 0.3814, 0.6303, 0.8323], ["La", 0.5869, 0.8881, 0.6839], ["O", 0.1314, 0.8079, 0.6588], ["O", 0.6907, 0.2529, 0.9598], ["O", 0.3597, 0.4837, 0.522], ["O", 0.9494, 0.7646, 0.0563], ["La", 0.8894, 0.3337, 0.032], ["O", 0.6886, 0.9939, 0.9984], ["O", 0.1422, 0.9883, 0.4548], ["Zr", 0.5788, 0.8425, 0.9925], ["O", 0.1054, 0.3135, 0.9076], ["O", 0.2198, 0.8885, 0.1717], ["O", 0.826, 0.7796, 0.2853], ["O", 0.5409, 0.6009, 0.6814], ["La", 0.4143, 0.1725, 0.7667], ["O", 0.8064, 0.9691, 0.7236], ["O", 0.083, 0.9313, 0.9334], ["O", 0.61, 0.4741, 0.4626], ["O", 0.5907, 0.0744, 0.7815], ["O", 0.2878, 0.7834, 0.3933], ["O", 0.9898, 0.1937, 0.4704], ["O", 0.9647, 0.4771, 0.4488], ["Zr", 0.8499, 0.6396, 0.1459], ["O", 0.5961, 0.4111, 0.1285], ["O", 0.2846, 0.3021, 0.209], ["O", 0.5915, 0.0146, 0.4852], ["O", 0.866, 0.9467, 0.4672], ["O", 0.7345, 0.0298, 0.2566]]}, "run_times": ["r²SCAN and HSE06 on the channel's crystal in our DFT code (8 atoms): 26 s on 16 vCPUs (Intel Xeon).", "melt, quench and vibrations of the glass with PET-MAD, 6 runs (98 atoms): 708 to 824 s each on 4 vCPUs (Intel Xeon).", "r²SCAN relaxation of the glass in our DFT code, 6 runs (98 atoms): 171 to 575 s each on 16 vCPUs (AMD EPYC, Intel Xeon).", "levels of the glass in our DFT code, once with HSE06 and twice with dielectric-dependent PBE0, 6 runs (98 atoms): 228 to 655 s each on 16 vCPUs (AMD EPYC, Intel Xeon).", "melt and quench of the insulator on the channel with PET-MAD, 10 runs (216 atoms): 829 to 1,360 s each on 16 vCPUs (AMD EPYC, Intel Xeon).", "r²SCAN relaxation of the stack in our DFT code, 10 runs (216 atoms): 120 to 370 s each on 16 vCPUs (AMD EPYC, Intel Xeon)."]}